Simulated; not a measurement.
{"formula": "VTeI", "space_group": "P2_1/m", "property": "band gap", "method": {"name": "HSE06, without phonons or spin–orbit coupling", "program": "dft", "known_error": "In our tests on 44 magnetic insulators of 3d metals, HSE06 missed the measured gap, mostly an edge of absorption, by 0.7 eV on average, and was usually too wide."}, "notes": ["The least direct gap is taken within one spin.", "HSE06 can hold up moments and open a false gap in a compound that is really a metal, as many with one d electron or a mixed valence are.", "HSE06 with spin–orbit coupling isn't set up here for magnets.", "Spin–orbit coupling, which is left out, may change this gap.", "Coordinates of k are in the reciprocal axes of the conventional cell.", "The remaining notes are on the crystal's structure and ground state.", "r²SCAN+rVV10 can choose the wrong magnetic order, or give one to a crystal that really has none."], "structure": {"cell": {"a": 6.608, "b": 3.934, "c": 6.716, "beta": 90.68}, "sites": [["V", "2e", 0.2057, 0.25, 0.4987], ["Te", "2e", 0.9129, 0.25, 0.7593], ["I", "2e", 0.5816, 0.25, 0.2745]], "relaxed_in": "r²SCAN+rVV10", "starting_structure": "a calculated one from the Alexandria database"}, "values": {"band_gap_eV": 1.0, "gap_type": "indirect", "valence_top_at": "zone-boundary point k = (0.5, 0, −0.5)", "conduction_bottom_at": "zone-boundary point k = (0.5, 0, 0)", "least_direct_gap_eV": 1.08, "least_direct_gap_at": "zone-boundary point k = (0.5, 0, −0.5)", "band_gap_with_spin_orbit_eV": null}, "ground_state": {"method": "r²SCAN+rVV10", "program": "dft", "energy_above_hull_meV_per_atom": 58, "band_gap_eV": 0.56, "band_gap_with_spin_orbit_eV": 0.46, "magnetic_order": "ferromagnetic"}, "notes_on_the_results": {"notes": ["Both edges belong to the majority spin."]}, "run_times": {"this_property": ["HSE06 single point with band energies, 2 runs (6 atoms, 48 k-points, bands at 6 k-points, spin-polarised): 26 to 41 s each on 16 vCPUs.", "PBEsol+U single point, 6 runs (6 atoms, 18 k-points, spin-polarised): 10 to 23 s each on 4 vCPUs (Intel Xeon), summing to 84 s.", "PBEsol+U search for the lowest filling of the orbitals (6 atoms, 18 k-points, spin-polarised, light settings): 29 s on 4 vCPUs (Intel Xeon).", "Together these used 25 vCPU-minutes."]}}